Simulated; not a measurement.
{"formula": "RaAsH", "space_group": "R3m", "property": "refractive index and optical absorption", "method": {"name": "r²SCAN+rVV10 by independent particles, moved to HSE06's gap, without excitons, local fields, phonons or spin–orbit coupling", "program": "dft", "known_error": "In our tests on 54 crystals with direct gaps over 1.2 eV, it missed the refractive index measured below the gap by 3% on average, while Abbe numbers were about a quarter too high, and absorption near the edge was often only half the measured."}, "notes": ["The onsets share the error of HSE06's gap. In our tests on 150 semiconductors to which it gave 1 to 4 eV, HSE06 missed the measured gap by 0.3 eV on average, and was up to about 1 eV too narrow in ionic ones.", "Coordinates of k are in the reciprocal axes of the conventional cell.", "The remaining notes are on the crystal's structure and ground state.", "Nearly all the compounds of Ra from which the hull is built are copies of like elements' compounds, so a missing competing phase is likelier than usual.", "The gap in r²SCAN+rVV10 is typically 20 to 30% too narrow, by our tests.", "With spin–orbit coupling a gap in r²SCAN+rVV10 is usually too narrow, so it needn't be nearer the real one than the gap without."], "caution": "Some of these results are doubtful; see the notes after them.", "values": {"refractive_index_at_long_wavelengths": 2.45, "electronic_permittivity": 6.01, "refractive_index_at_589_nm": 2.92, "refractive_index_at_589_nm_by_polarisation": {"across c": 3.01, "along c": 2.72}, "birefringence_at_long_wavelengths": 0.116, "birefringence_at_589_nm": 0.288, "abbe_number": null, "onset_of_direct_absorption_at_1_per_μm_eV": 1.9, "onset_above_band_gap_eV": 0.39, "onset_of_direct_absorption_at_10_per_μm_eV": 2.28, "direct_absorption_at_589_nm_per_μm": 7.2, "efficiency_of_an_ideal_solar_cell_0.5_μm_thick_by_direct_absorption_percent": 18.6}, "structure": {"cell": {"a": 5.163, "c": 11.01}, "sites": [["Ra", "3a", 0, 0, 0], ["As", "3a", 0, 0, 0.4964], ["H", "3a", 0, 0, 0.3562]], "relaxed_in": "r²SCAN+rVV10", "starting_structure": "a guess, made by putting other elements into another crystal's structure, with its cell estimated from like compounds, by learned potentials and a fit to DFT's volumes"}, "ground_state": {"method": "r²SCAN+rVV10", "program": "dft", "energy_above_hull_meV_per_atom": 0, "magnetic_order": "none"}, "notes_on_the_results": {"notes": ["Every transition is moved up by 0.45 eV, which makes the least direct gap 1.90 eV, as in HSE06. The band gap in HSE06 is 1.52 eV, and without phonons nothing is absorbed between the two.", "The transition across r²SCAN+rVV10's least direct gap, at the zone-boundary point k = (0, 0.5, 1), is allowed: its Kane energy 2|p|²/m is 1.43 eV, as a mean over polarisations (1.6 across c and 1.1 along c). That is summed over the 2 transitions within about 0.03 eV of the lowest.", "Up to 9 eV, the mean ε₂, smoothed by 0.1 eV, has peaks of 5.2 at 3.4 eV and 7.5 at 6.6 eV.", "Light of 589 nm lies above the direct gap, so the index there is the real part of a complex one, which we haven't tested and which can change fast with the wavelength. The mean index doesn't rise from 656 nm to 486, where it is 2.94 and 2.81, so it has no Abbe number.", "Sunlight (AM1.5G) offers 28.5 mA/cm² above the band gap of 1.52 eV, of which a film 500 nm thick on a mirror, with no reflection at its front, absorbs 16.8 by direct transitions. With only the radiative loss of a perfect absorber with that gap, a film's efficiency would be 18.6%. With so indirect a gap a real film also absorbs with a phonon's help, as silicon does, and could be far more efficient.", "Spin–orbit coupling, which is left out, narrows the least direct gap by 0.21 eV, and may move the onsets by as much. The absorption at 589 nm could then be much stronger."]}, "run_times": {"this_property": ["HSE06 single point (3 atoms, 6×6×6 k-mesh): 10 s on 16 vCPUs (AMD EPYC).", "r²SCAN+rVV10 single point with independent-particle optics, 2 runs (3 atoms, 6×6×6 k-mesh): 12 s (1 k-point for the optics, 11 empty bands) and 39 s (21 empty bands, k·p interpolation between the k-points) on 4 vCPUs (AMD EPYC).", "Together these used 6.1 vCPU-minutes."]}}